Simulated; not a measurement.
{"formula": "PbSe", "space_group": "Fm-3m", "property": "point defect", "of": {"defect": "O on Se's site"}, "method": {"name": "r²SCAN+rVV10 supercell at one k-point, searched from several starting structures in PBEsol, corrected for its size, and set against HSE06's band edges", "program": "VASP 6.6.1, with our DFT code for the band edges and the permittivity, and pydefect 0.10.1 for the correction", "known_error": "This sort of defect wasn't checked systematically, but donors' levels deeper than 0.1 eV were 0.4 eV from measured ones on average, and anion vacancies' 0.6 eV; formation energies were 0.5 eV off for Schottky and Frenkel pairs, nearly all in halides, and a like calculation of neutral oxygen vacancies was 0.8 eV off."}, "notes": ["Charges from +2 to −2 were calculated, in a supercell of 54 atoms whose images lie 13.0 Å apart. There, at one mean-value k-point, away from Γ, VASP relaxed 18 defect structures with PBEsol, and then, with r²SCAN+rVV10, the best at each charge that the defect held. A relaxation stops, often at its first step in the second functional, once it is predicted to gain under 4 meV more in the first or 8 meV in the second, and that gain is counted. One that runs out of steps may have up to 50 meV left. The size correction (after Kumagai and Oba) uses a static permittivity of over 200.", "O₂ is taken as no richer than at 1000 K and 1 bar, and all else is at 0 K.", "An electron that might trap itself beside it wasn't sought. Only the nearest neighbours are listed, so longer bonds may be left out.", "The remaining notes are on the crystal's structure and ground state.", "Without spin–orbit coupling, the gap in r²SCAN+rVV10 of a compound of Pb, Bi or Po can be far wider than the real one, as it is in PbTe and Bi₂Te₃.", "With spin–orbit coupling a gap in r²SCAN+rVV10 is usually too narrow, so it needn't be nearer the real one than the gap without."], "caution": "Some of these results are doubtful; see the notes after them.", "values": {"host_band_gap_eV": 0.72, "stable_charges": [0], "transition_levels": [], "formation_energy_with_fermi_level_at_valence_band_top_eV": {"0": 0.75}, "formation_energy_with_fermi_level_in_mid_gap_eV": 0.75, "growth_for_these_energies": {"favours_the_defect": "most", "chemical_potentials_from_elements_at_0_K_eV": {"O": -1.55, "Se": -0.34}, "in_equilibrium_with": ["solid PbO from the Materials Project"]}}, "structure": {"cell": {"a": 6.14}, "sites": [["Pb", "4a", 0, 0, 0], ["Se", "4b", 0.5, 0.5, 0.5]], "relaxed_in": "r²SCAN+rVV10", "starting_structure": "a calculated one from the Materials Project"}, "ground_state": {"method": "r²SCAN+rVV10", "program": "our DFT code", "energy_above_hull_meV_per_atom": 0, "magnetic_order": "none"}, "notes_on_the_results": {"notes": ["Aligned by the mean electrostatic potential, HSE06's valence-band top lies 0.11 eV below r²SCAN+rVV10's, and its conduction-band bottom 0.04 eV above r²SCAN+rVV10's, whose gap is 0.57 eV with the supercell's settings. Spin–orbit coupling is left out, and may narrow that gap by up to about 1 eV. Unless it is said below, a deep level stays put while those edges move, so its depth changes by that edge's shift.", "The defect is neutral at every Fermi level, with no level in the gap.", "At a charge of 0, it has 3 Pb at 2.31 to 2.35 Å, where Se had 6 Pb at 3.07 Å (of which 3 Pb are now 3.63 to 3.70 Å away), and lies 0.7 Å off the site.", "With the Fermi level at the valence-band top, the formation energy is 2.32 eV at a charge of +2. By these runs that charge is never stable, and in a larger cell the defect may not keep it.", "The remaining notes are on the crystal's structure and ground state.", "The crystal's relaxation began in space group Pnma with 8 atoms in the primitive cell, and ended within 0.03 Å of the higher symmetry of space group Fm-3m.", "An estimate puts this formula's other structure higher. It rests on a stored DFT result in our DFT code's r²SCAN+rVV10."]}, "run_times": {"this_property": ["Our DFT code, r²SCAN single point, 2 runs (2 atoms): 3 s (6×6×6 k-mesh) and 4 s (9×9×9 k-mesh) on 4 vCPUs (AMD EPYC).", "Our DFT code, r²SCAN single point with band energies, 3 runs (2 atoms, 7×7×7 k-mesh): from 3 s (bands at 73 k-points) to 4 s (bands at 4 k-points) on 4 vCPUs (AMD EPYC), summing to 10 s.", "Our DFT code, HSE06 single point (2 atoms, 6×6×6 k-mesh): 6 s on 16 vCPUs (AMD EPYC).", "Our DFT code, r²SCAN DFPT Γ-point phonons, permittivity and Born charges with their ground state (2 atoms, 9×9×9 k-mesh, further k-points of its own for the field's response): 20 s on 4 vCPUs (AMD EPYC).", "Our DFT code, r²SCAN DFPT Γ-point phonons with their ground state (2 atoms, 14×14×14 k-mesh): 7 s on 16 vCPUs (AMD EPYC).", "pydefect, finite-size charge corrections, 15 runs: 2 to 3 s each on 4 vCPUs (AMD EPYC), summing to 38 s.", "Its runs, timed or not, include those on the perfect crystal, and any on an element, but not those behind its hull of competing phases."]}}